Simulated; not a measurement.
{"formula": "CsVF3", "space_group": "Pm-3m", "property": "orbital make-up of the electronic states", "method": {"name": "r²SCAN+U (U = 1 eV on V), with Löwdin's projections of the states", "program": "our DFT code", "known_error": "In our tests on eleven compounds of Cr to Ni, VASP's U, which acts on other orbitals than our DFT code's, gave the d states 1 to 9 points more of the valence edge, in one made the lowest empty state another band's, and moved the d states' centre up by up to 0.4 eV and the anion's p down by up to 0.6 in the five where those were compared, while another choice of orbitals often changes a share by 10 to 60% of itself."}, "notes": ["Our DFT code projects the states on free atoms' orbitals, made orthogonal by Löwdin's method, and our own script averages over energy, so counts and shares are approximate.", "A shell's centre is the mean energy of the middle 80% of its filled states, over all its element's atoms, and its marks are the means around their 10% and 90% points. Its count includes its share of the bonds, so a formally empty shell has one too.", "What a shell has below the lowest energy that is counted, as in the 2s bands of N, O and F, is left out, so its count can be short.", "Energies are from the valence-band top, and states are counted down to −12 eV, or −17 for Cs 5p. A shell may have gaps between its marks, so its centre is a mean and needn't be a level. Weight in a distant band can pull a mark far out, and the centre too.", "The U lowers the filled states of the shell that it acts on and raises the empty ones, so these figures depend on its size.", "The shares of the highest filled and the lowest empty state are means over any states that are degenerate with them. Those within 0.3 eV can differ, since a flatter band nearby can outweigh that state.", "The rest of the states lies in shells that aren't named, such as most elements' outer s, or in no orbital, as between the atoms. Most metals' empty p shells aren't projected on, so their neighbours' counts and shares take in part of that weight.", "The empty d shell of Cs isn't projected on, so the other atoms' shares take in part of that weight.", "These states are calculated without spin–orbit coupling, which would split Cs 5p.", "The remaining notes are on the crystal's structure and ground state.", "In our tests on five chlorides and bromides, the gap in r²SCAN with a U was up to 1.5 eV too narrow. We have tested no fluoride, whose gap may be several eV too narrow.", "r²SCAN+U can choose the wrong magnetic order, or give one to a crystal that really has none."], "caution": "The crystal's structure or ground state is in some doubt; see the notes after the results.", "values": {"filled_shells": {"Cs 5p": {"electrons_per_atom": 5.9, "centre_eV": -7.98, "lower_mark_eV": -8.6, "upper_mark_eV": -5.3}, "V 3d": {"electrons_per_atom": 3.4, "centre_eV": -0.64, "lower_mark_eV": -5.7, "upper_mark_eV": 0.0}, "F 2p": {"electrons_per_atom": 5.7, "centre_eV": -5.34, "lower_mark_eV": -6.8, "upper_mark_eV": -4.5}}, "shares_within_0.3_eV_of_the_valence_band_top_percent": {"V 3d": 92, "F 2p": 8, "the rest": 1}, "shares_within_0.3_eV_of_the_conduction_band_bottom_percent": {"V 3d": 90, "F 2p": 4, "the rest": 6}, "shares_of_the_highest_filled_state_percent": {"V 3d": 91, "F 2p": 9}, "shares_of_the_lowest_empty_state_percent": {"V 3d": 92, "F 2p": 2, "the rest": 6}}, "structure": {"cell": {"a": 4.282}, "sites": [["Cs", "1a", 0, 0, 0], ["V", "1b", 0.5, 0.5, 0.5], ["F", "3c", 0, 0.5, 0.5]], "relaxed_in": "r²SCAN+U (U = 1 eV on V)", "starting_structure": "a calculated one from the Alexandria database"}, "ground_state": {"method": "r²SCAN+U", "program": "our DFT code", "energy_above_hull_meV_per_atom": 11, "magnetic_order": "antiferromagnetic"}, "notes_on_the_results": {"notes": ["The highest energy at which Cs 5p holds most of the states is −7.55 eV, and the next band begins 0.25 eV above that.", "The remaining notes are on the crystal's structure and ground state.", "The crystal lies 11 meV per atom above another structure of this formula, one built by analogy with a form of CsMnF₃, in space group P6_3/mmc.", "The lowest calculated mixture of competing phases rests on the fitted energy of V, with which that metal's compounds are usually off by 0.1 eV for each of its atoms, and seldom by over 0.3. Alloys and other metal-rich compounds of V are left out in r²SCAN+U, and one of them might lower the mixture."]}, "run_times": {"this_property": ["Our DFT code, r²SCAN+U single point with density of states (10 atoms, 5×5×5 k-mesh, 11×11×11 k-mesh for the density of states, spin-polarised): 16 s on 16 vCPUs (Intel Xeon)."]}}